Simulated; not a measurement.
{"series": "Core levels after adsorption of ZrCp(NMe2)3 on the close-packed faces of bare metals", "what_changes": "the metal", "about": "These values are gathered from the members' own records, and the series may have further members that aren't given here. A pair of members is compared in the methods that have both. The methods disagree on it if two put it in opposite orders, each by more than any stated margin, and it's otherwise too close to tell if one is within that margin. Signs are counted likewise. A percentage is null where the mean size is within the margin. Agreement between methods doesn't show that they're right.", "quantities": [{"quantity": "Zr 3d5/2 binding energy from the Fermi level, in eV", "methods_and_checks": ["Plane-wave PAW DFT in VASP 6.6.1, as the difference of total energies with and without a core hole, corrected on a surface for the hole's periodic images. Each functional takes the same structure, which r²SCAN+rVV10 in our DFT code relaxed, mostly from a learned potential's proposal. Each element's binding energies are tied to one measured line, so the functionals' agreement on their size shows little, and it's their changes between members that test them. The runs have a frozen core, and on our test molecules r²SCAN's 2p shifts of Al, Si, P and S were on average 6 to 7% larger than all-electron PySCF's, by up to 0.6 eV, and some metals' were off by as large a share or more. A small shift whose initial- and final-state parts nearly cancel can be off by a larger one. A member with unlike atoms of an element gives the sort that its note names. Unless the quantity names an element, that atom can be of another element from one member to the next, as the one that binds comes first. Outside metals each face has its own zero, its vacuum level, so a change of binding energy between faces includes that of their potentials, and spectra wouldn't show it as it stands. Members can differ in their site and coverage, and their own records have the known errors."], "members": [{"member": "bare Al(111)", "note": "3d5/2 of Zr in ZrCp(NMe2)3, bonded to 3 N and 5 C, and to Al of the surface; its own record has a doubt; its sort is unchecked against measurements", "r²SCAN": 180.74, "RPBE": 180.59, "PBEsol": 180.52}, {"member": "bare Cu(111)", "note": "3d5/2 of Zr in ZrCp(NMe2)3, bonded to 3 N and 5 C; its sort is unchecked against measurements", "r²SCAN": 180.87, "RPBE": 180.72, "PBEsol": 180.6}, {"member": "bare Mo(110)", "note": "3d5/2 of Zr in ZrCp(NMe2)3, bonded to 3 N and 5 C; its sort is unchecked against measurements", "r²SCAN": 180.33, "RPBE": 180.22, "PBEsol": 180.15}, {"member": "bare Ru(0001)", "note": "3d5/2 of Zr in ZrCp(NMe2)3, bonded to H, 3 N and C, and to 2 Ru of the surface; its own record has a doubt; its sort is unchecked against measurements", "r²SCAN": 179.94, "RPBE": 179.83, "PBEsol": 179.73}, {"member": "bare Rh(111)", "note": "3d5/2 of Zr in ZrCp(NMe2)3, bonded to 3 N and 5 C; its sort is unchecked against measurements", "r²SCAN": 180.61, "RPBE": 180.44, "PBEsol": 180.33}, {"member": "bare W(110)", "note": "3d5/2 of Zr in ZrCp(NMe2)3, bonded to 3 N, H and 2 C, and to W of the surface; its own record has a doubt; its sort is unchecked against measurements", "r²SCAN": 180.05, "RPBE": 179.92, "PBEsol": 179.84}, {"member": "bare Ir(111)", "note": "3d5/2 of Zr in ZrCp(NMe2)3, bonded to 3 N and 5 C; its sort is unchecked against measurements", "r²SCAN": 180.66, "RPBE": 180.51, "PBEsol": 180.42}], "agreement": {"margin": 0.1, "all methods": {"on_each_member's_sign": {"agree": 7, "disagree": 0}, "on_each_pair's_order": {"agree": 17, "disagree": 0, "too_close_to_tell": 4}}, "RPBE against r²SCAN": {"on_each_member's_sign": {"agree": 7, "disagree": 0}, "on_each_pair's_order": {"agree": 18, "disagree": 0, "too_close_to_tell": 3}, "mean_difference": -0.139, "mean_absolute_difference_as_percent_of_the_mean_size": 0.1, "mean_absolute_difference_in_changes_between_members_as_percent_of_their_mean_size": 6.2}, "PBEsol against r²SCAN": {"on_each_member's_sign": {"agree": 7, "disagree": 0}, "on_each_pair's_order": {"agree": 18, "disagree": 0, "too_close_to_tell": 3}, "mean_difference": -0.23, "mean_absolute_difference_as_percent_of_the_mean_size": 0.1, "mean_absolute_difference_in_changes_between_members_as_percent_of_their_mean_size": 10.0}}}, {"quantity": "shift from free ZrCp(NMe2)3's Zr bonded to 3 N and 5 C, in eV", "methods_and_checks": ["Plane-wave PAW DFT in VASP 6.6.1, as the difference of total energies with and without a core hole, corrected on a surface for the hole's periodic images. Each functional takes the same structure, which r²SCAN+rVV10 in our DFT code relaxed, mostly from a learned potential's proposal. Each element's binding energies are tied to one measured line, so the functionals' agreement on their size shows little, and it's their changes between members that test them. The runs have a frozen core, and on our test molecules r²SCAN's 2p shifts of Al, Si, P and S were on average 6 to 7% larger than all-electron PySCF's, by up to 0.6 eV, and some metals' were off by as large a share or more. A small shift whose initial- and final-state parts nearly cancel can be off by a larger one. A member with unlike atoms of an element gives the sort that its note names. Unless the quantity names an element, that atom can be of another element from one member to the next, as the one that binds comes first. Outside metals each face has its own zero, its vacuum level, so a change of binding energy between faces includes that of their potentials, and spectra wouldn't show it as it stands. Members can differ in their site and coverage, and their own records have the known errors."], "members": [{"member": "bare Al(111)", "note": "3d5/2 of Zr in ZrCp(NMe2)3, bonded to 3 N and 5 C, and to Al of the surface; counted from free ZrCp(NMe2)3's Zr bonded to 3 N and 5 C; its own record has a doubt; its sort is unchecked against measurements", "r²SCAN": -0.65, "RPBE": -0.7, "PBEsol": -0.57}, {"member": "bare Cu(111)", "note": "3d5/2 of Zr in ZrCp(NMe2)3, bonded to 3 N and 5 C; counted from free ZrCp(NMe2)3's Zr bonded to 3 N and 5 C; its sort is unchecked against measurements", "r²SCAN": 0.27, "RPBE": 0.08, "PBEsol": 0.33}, {"member": "bare Mo(110)", "note": "3d5/2 of Zr in ZrCp(NMe2)3, bonded to 3 N and 5 C; counted from free ZrCp(NMe2)3's Zr bonded to 3 N and 5 C; its sort is unchecked against measurements", "r²SCAN": -0.5, "RPBE": -0.59, "PBEsol": -0.3}, {"member": "bare Ru(0001)", "note": "3d5/2 of Zr in ZrCp(NMe2)3, bonded to H, 3 N and C, and to 2 Ru of the surface; counted from free ZrCp(NMe2)3's Zr bonded to 3 N and 5 C; its own record has a doubt; its sort is unchecked against measurements", "r²SCAN": -0.47, "RPBE": -0.56, "PBEsol": -0.28}, {"member": "bare Rh(111)", "note": "3d5/2 of Zr in ZrCp(NMe2)3, bonded to 3 N and 5 C; counted from free ZrCp(NMe2)3's Zr bonded to 3 N and 5 C; its sort is unchecked against measurements", "r²SCAN": 0.29, "RPBE": 0.15, "PBEsol": 0.43}, {"member": "bare W(110)", "note": "3d5/2 of Zr in ZrCp(NMe2)3, bonded to 3 N, H and 2 C, and to W of the surface; counted from free ZrCp(NMe2)3's Zr bonded to 3 N and 5 C; its own record has a doubt; its sort is unchecked against measurements", "r²SCAN": -0.5, "RPBE": -0.65, "PBEsol": -0.43}, {"member": "bare Ir(111)", "note": "3d5/2 of Zr in ZrCp(NMe2)3, bonded to 3 N and 5 C; counted from free ZrCp(NMe2)3's Zr bonded to 3 N and 5 C; its sort is unchecked against measurements", "r²SCAN": 0.77, "RPBE": 0.61, "PBEsol": 0.87}], "agreement": {"margin": 0.1, "all methods": {"on_each_member's_sign": {"agree": 6, "disagree": 0, "too_close_to_tell": 1}, "on_each_pair's_order": {"agree": 16, "disagree": 0, "too_close_to_tell": 5}}, "RPBE against r²SCAN": {"on_each_member's_sign": {"agree": 6, "disagree": 0, "too_close_to_tell": 1}, "on_each_pair's_order": {"agree": 16, "disagree": 0, "too_close_to_tell": 5}, "mean_difference": -0.124, "mean_absolute_difference_as_percent_of_the_mean_size": 25.2, "mean_absolute_difference_in_changes_between_members_as_percent_of_their_mean_size": 9.4}, "PBEsol against r²SCAN": {"on_each_member's_sign": {"agree": 7, "disagree": 0}, "on_each_pair's_order": {"agree": 17, "disagree": 0, "too_close_to_tell": 4}, "mean_difference": 0.12, "mean_absolute_difference_as_percent_of_the_mean_size": 24.3, "mean_absolute_difference_in_changes_between_members_as_percent_of_their_mean_size": 10.9}}}, {"quantity": "N 1s binding energy from the Fermi level, in eV", "methods_and_checks": ["Plane-wave PAW DFT in VASP 6.6.1, as the difference of total energies with and without a core hole, corrected on a surface for the hole's periodic images. Each functional takes the same structure, which r²SCAN+rVV10 in our DFT code relaxed, mostly from a learned potential's proposal. Each element's binding energies are tied to one measured line, so the functionals' agreement on their size shows little, and it's their changes between members that test them. The runs have a frozen core, and on our test molecules r²SCAN's 2p shifts of Al, Si, P and S were on average 6 to 7% larger than all-electron PySCF's, by up to 0.6 eV, and some metals' were off by as large a share or more. A small shift whose initial- and final-state parts nearly cancel can be off by a larger one. A member with unlike atoms of an element gives the sort that its note names. Unless the quantity names an element, that atom can be of another element from one member to the next, as the one that binds comes first. Outside metals each face has its own zero, its vacuum level, so a change of binding energy between faces includes that of their potentials, and spectra wouldn't show it as it stands. Members can differ in their site and coverage, and their own records have the known errors."], "members": [{"member": "bare Al(111)", "note": "1s of N in ZrCp(NMe2)3, bonded to 2 C and Zr, and to Al of the surface; its own record has a doubt; its sort is unchecked against measurements", "r²SCAN": 398.6, "RPBE": 398.58, "PBEsol": 398.75}, {"member": "bare Cu(111)", "note": "1s of N in ZrCp(NMe2)3, bonded to 2 C and Zr, and to Cu of the surface; its sort is unchecked against measurements", "r²SCAN": 398.44, "RPBE": 398.47, "PBEsol": 398.58}, {"member": "bare Mo(110)", "note": "1s of N in ZrCp(NMe2)3, bonded to 2 C and Zr, and to Mo of the surface; its sort is unchecked against measurements", "r²SCAN": 398.82, "RPBE": 398.82, "PBEsol": 398.95}, {"member": "bare Ru(0001)", "note": "1s of N in ZrCp(NMe2)3, bonded to 2 C and Zr, and to Ru of the surface; its own record has a doubt; its sort is unchecked against measurements", "r²SCAN": 398.61, "RPBE": 398.62, "PBEsol": 398.76}, {"member": "bare Rh(111)", "note": "1s of N in ZrCp(NMe2)3, bonded to 2 C and Zr, and to Rh of the surface; its sort is unchecked against measurements", "r²SCAN": 398.74, "RPBE": 398.73, "PBEsol": 398.86}, {"member": "bare W(110)", "note": "1s of N in ZrCp(NMe2)3, bonded to 2 C and Zr, and to W of the surface; its own record has a doubt; its sort is unchecked against measurements", "r²SCAN": 398.68, "RPBE": 398.7, "PBEsol": 398.85}, {"member": "bare Ir(111)", "note": "1s of N in ZrCp(NMe2)3, bonded to 2 C and Zr, and to Ir of the surface; its sort is unchecked against measurements", "r²SCAN": 398.81, "RPBE": 398.84, "PBEsol": 398.98}], "agreement": {"margin": 0.1, "all methods": {"on_each_member's_sign": {"agree": 7, "disagree": 0}, "on_each_pair's_order": {"agree": 12, "disagree": 0, "too_close_to_tell": 9}}, "RPBE against r²SCAN": {"on_each_member's_sign": {"agree": 7, "disagree": 0}, "on_each_pair's_order": {"agree": 14, "disagree": 0, "too_close_to_tell": 7}, "mean_difference": 0.00857, "mean_absolute_difference_as_percent_of_the_mean_size": 0.0, "mean_absolute_difference_in_changes_between_members_as_percent_of_their_mean_size": 14.8}, "PBEsol against r²SCAN": {"on_each_member's_sign": {"agree": 7, "disagree": 0}, "on_each_pair's_order": {"agree": 12, "disagree": 0, "too_close_to_tell": 9}, "mean_difference": 0.147, "mean_absolute_difference_as_percent_of_the_mean_size": 0.0, "mean_absolute_difference_in_changes_between_members_as_percent_of_their_mean_size": 14.2}}}, {"quantity": "shift from free ZrCp(NMe2)3's N bonded to 2 C and Zr, in eV", "methods_and_checks": ["Plane-wave PAW DFT in VASP 6.6.1, as the difference of total energies with and without a core hole, corrected on a surface for the hole's periodic images. Each functional takes the same structure, which r²SCAN+rVV10 in our DFT code relaxed, mostly from a learned potential's proposal. Each element's binding energies are tied to one measured line, so the functionals' agreement on their size shows little, and it's their changes between members that test them. The runs have a frozen core, and on our test molecules r²SCAN's 2p shifts of Al, Si, P and S were on average 6 to 7% larger than all-electron PySCF's, by up to 0.6 eV, and some metals' were off by as large a share or more. A small shift whose initial- and final-state parts nearly cancel can be off by a larger one. A member with unlike atoms of an element gives the sort that its note names. Unless the quantity names an element, that atom can be of another element from one member to the next, as the one that binds comes first. Outside metals each face has its own zero, its vacuum level, so a change of binding energy between faces includes that of their potentials, and spectra wouldn't show it as it stands. Members can differ in their site and coverage, and their own records have the known errors."], "members": [{"member": "bare Al(111)", "note": "1s of N in ZrCp(NMe2)3, bonded to 2 C and Zr, and to Al of the surface; counted from free ZrCp(NMe2)3's N bonded to 2 C and Zr (the mean of 3 such atoms, at 402.79 eV in r²SCAN, which lie from 402.59 to 402.92); its own record has a doubt; its sort is unchecked against measurements", "r²SCAN": -0.12, "RPBE": -0.2, "PBEsol": -0.14}, {"member": "bare Cu(111)", "note": "1s of N in ZrCp(NMe2)3, bonded to 2 C and Zr, and to Cu of the surface; counted from free ZrCp(NMe2)3's N bonded to 2 C and Zr (the mean of 3 such atoms, at 402.79 eV in r²SCAN, which lie from 402.59 to 402.92); its sort is unchecked against measurements", "r²SCAN": 0.5, "RPBE": 0.34, "PBEsol": 0.51}, {"member": "bare Mo(110)", "note": "1s of N in ZrCp(NMe2)3, bonded to 2 C and Zr, and to Mo of the surface; counted from free ZrCp(NMe2)3's N bonded to 2 C and Zr (the mean of 3 such atoms, at 402.79 eV in r²SCAN, which lie from 402.59 to 402.92); its sort is unchecked against measurements", "r²SCAN": 0.66, "RPBE": 0.52, "PBEsol": 0.7}, {"member": "bare Ru(0001)", "note": "1s of N in ZrCp(NMe2)3, bonded to 2 C and Zr, and to Ru of the surface; counted from free ZrCp(NMe2)3's N bonded to 2 C and Zr (the mean of 3 such atoms, at 402.79 eV in r²SCAN, which lie from 402.59 to 402.92); its own record has a doubt; its sort is unchecked against measurements", "r²SCAN": 0.87, "RPBE": 0.75, "PBEsol": 0.94}, {"member": "bare Rh(111)", "note": "1s of N in ZrCp(NMe2)3, bonded to 2 C and Zr, and to Rh of the surface; counted from free ZrCp(NMe2)3's N bonded to 2 C and Zr (the mean of 3 such atoms, at 402.79 eV in r²SCAN, which lie from 402.59 to 402.92); its sort is unchecked against measurements", "r²SCAN": 1.08, "RPBE": 0.96, "PBEsol": 1.16}, {"member": "bare W(110)", "note": "1s of N in ZrCp(NMe2)3, bonded to 2 C and Zr, and to W of the surface; counted from free ZrCp(NMe2)3's N bonded to 2 C and Zr (the mean of 3 such atoms, at 402.79 eV in r²SCAN, which lie from 402.59 to 402.92); its own record has a doubt; its sort is unchecked against measurements", "r²SCAN": 0.81, "RPBE": 0.65, "PBEsol": 0.78}, {"member": "bare Ir(111)", "note": "1s of N in ZrCp(NMe2)3, bonded to 2 C and Zr, and to Ir of the surface; counted from free ZrCp(NMe2)3's N bonded to 2 C and Zr (the mean of 3 such atoms, at 402.79 eV in r²SCAN, which lie from 402.59 to 402.92); its sort is unchecked against measurements", "r²SCAN": 1.58, "RPBE": 1.45, "PBEsol": 1.63}], "agreement": {"margin": 0.1, "all methods": {"on_each_member's_sign": {"agree": 7, "disagree": 0}, "on_each_pair's_order": {"agree": 19, "disagree": 0, "too_close_to_tell": 2}}, "RPBE against r²SCAN": {"on_each_member's_sign": {"agree": 7, "disagree": 0}, "on_each_pair's_order": {"agree": 20, "disagree": 0, "too_close_to_tell": 1}, "mean_difference": -0.13, "mean_absolute_difference_as_percent_of_the_mean_size": 16.2, "mean_absolute_difference_in_changes_between_members_as_percent_of_their_mean_size": 5.3}, "PBEsol against r²SCAN": {"on_each_member's_sign": {"agree": 7, "disagree": 0}, "on_each_pair's_order": {"agree": 19, "disagree": 0, "too_close_to_tell": 2}, "mean_difference": 0.0286, "mean_absolute_difference_as_percent_of_the_mean_size": 5.3, "mean_absolute_difference_in_changes_between_members_as_percent_of_their_mean_size": 8.5}}}, {"quantity": "C 1s binding energy from the Fermi level, in eV", "methods_and_checks": ["Plane-wave PAW DFT in VASP 6.6.1, as the difference of total energies with and without a core hole, corrected on a surface for the hole's periodic images. Each functional takes the same structure, which r²SCAN+rVV10 in our DFT code relaxed, mostly from a learned potential's proposal. Each element's binding energies are tied to one measured line, so the functionals' agreement on their size shows little, and it's their changes between members that test them. The runs have a frozen core, and on our test molecules r²SCAN's 2p shifts of Al, Si, P and S were on average 6 to 7% larger than all-electron PySCF's, by up to 0.6 eV, and some metals' were off by as large a share or more. A small shift whose initial- and final-state parts nearly cancel can be off by a larger one. A member with unlike atoms of an element gives the sort that its note names. Unless the quantity names an element, that atom can be of another element from one member to the next, as the one that binds comes first. Outside metals each face has its own zero, its vacuum level, so a change of binding energy between faces includes that of their potentials, and spectra wouldn't show it as it stands. Members can differ in their site and coverage, and their own records have the known errors."], "members": [{"member": "bare Al(111)", "note": "1s of C in ZrCp(NMe2)3, bonded to 3 H and N; its own record has a doubt; its sort is unchecked against measurements. With a hole in every cell the work function is under 2 eV, so the species probably draws too many electrons.", "r²SCAN": 285.75, "RPBE": 285.71, "PBEsol": 285.72}, {"member": "bare Cu(111)", "note": "1s of C in ZrCp(NMe2)3, bonded to 3 H and N; its sort is unchecked against measurements", "r²SCAN": 285.53, "RPBE": 285.49, "PBEsol": 285.42}, {"member": "bare Mo(110)", "note": "1s of C in ZrCp(NMe2)3, bonded to 3 H and N; its sort is unchecked against measurements", "r²SCAN": 285.67, "RPBE": 285.58, "PBEsol": 285.54}, {"member": "bare Ru(0001)", "note": "1s of C in ZrCp(NMe2)3, bonded to H and 2 C, and to 2 Ru of the surface; its own record has a doubt; its sort is unchecked against measurements", "r²SCAN": 284.36, "RPBE": 284.37, "PBEsol": 284.49}, {"member": "bare Rh(111)", "note": "1s of C in ZrCp(NMe2)3, bonded to 3 H and N; its sort is unchecked against measurements", "r²SCAN": 285.45, "RPBE": 285.36, "PBEsol": 285.3}, {"member": "bare W(110)", "note": "1s of C in ZrCp(NMe2)3, bonded to H and 2 C, and to 3 W of the surface; its own record has a doubt; its sort is unchecked against measurements", "r²SCAN": 284.67, "RPBE": 284.71, "PBEsol": 284.84}, {"member": "bare Ir(111)", "note": "1s of C in ZrCp(NMe2)3, bonded to 3 H and N; its sort is unchecked against measurements", "r²SCAN": 285.27, "RPBE": 285.23, "PBEsol": 285.19}]}, {"quantity": "shift from free ZrCp(NMe2)3's C bonded to 3 H and N, in eV", "methods_and_checks": ["Plane-wave PAW DFT in VASP 6.6.1, as the difference of total energies with and without a core hole, corrected on a surface for the hole's periodic images. Each functional takes the same structure, which r²SCAN+rVV10 in our DFT code relaxed, mostly from a learned potential's proposal. Each element's binding energies are tied to one measured line, so the functionals' agreement on their size shows little, and it's their changes between members that test them. The runs have a frozen core, and on our test molecules r²SCAN's 2p shifts of Al, Si, P and S were on average 6 to 7% larger than all-electron PySCF's, by up to 0.6 eV, and some metals' were off by as large a share or more. A small shift whose initial- and final-state parts nearly cancel can be off by a larger one. A member with unlike atoms of an element gives the sort that its note names. Unless the quantity names an element, that atom can be of another element from one member to the next, as the one that binds comes first. Outside metals each face has its own zero, its vacuum level, so a change of binding energy between faces includes that of their potentials, and spectra wouldn't show it as it stands. Members can differ in their site and coverage, and their own records have the known errors."], "members": [{"member": "bare Al(111)", "note": "1s of C in ZrCp(NMe2)3, bonded to 3 H and N; counted from free ZrCp(NMe2)3's C bonded to 3 H and N; its own record has a doubt; its sort is unchecked against measurements. With a hole in every cell the work function is under 2 eV, so the species probably draws too many electrons.", "r²SCAN": -0.99, "RPBE": -1.05, "PBEsol": -0.98}, {"member": "bare Cu(111)", "note": "1s of C in ZrCp(NMe2)3, bonded to 3 H and N; counted from free ZrCp(NMe2)3's C bonded to 3 H and N; its sort is unchecked against measurements", "r²SCAN": -0.43, "RPBE": -0.63, "PBEsol": -0.46}, {"member": "bare Mo(110)", "note": "1s of C in ZrCp(NMe2)3, bonded to 3 H and N; counted from free ZrCp(NMe2)3's C bonded to 3 H and N; its sort is unchecked against measurements", "r²SCAN": -0.5, "RPBE": -0.71, "PBEsol": -0.52}, {"member": "bare Ru(0001)", "note": "1s of C in ZrCp(NMe2)3, bonded to 3 H and N; counted from free ZrCp(NMe2)3's C bonded to 3 H and N; its own record has a doubt; its sort is unchecked against measurements", "r²SCAN": -0.05, "RPBE": -0.22, "PBEsol": -0.05}, {"member": "bare Rh(111)", "note": "1s of C in ZrCp(NMe2)3, bonded to 3 H and N; counted from free ZrCp(NMe2)3's C bonded to 3 H and N; its sort is unchecked against measurements", "r²SCAN": -0.23, "RPBE": -0.4, "PBEsol": -0.21}, {"member": "bare W(110)", "note": "1s of C in ZrCp(NMe2)3, bonded to 3 H and N; counted from free ZrCp(NMe2)3's C bonded to 3 H and N; its own record has a doubt; its sort is unchecked against measurements", "r²SCAN": -0.32, "RPBE": -0.53, "PBEsol": -0.4}, {"member": "bare Ir(111)", "note": "1s of C in ZrCp(NMe2)3, bonded to 3 H and N; counted from free ZrCp(NMe2)3's C bonded to 3 H and N; its sort is unchecked against measurements", "r²SCAN": 0.02, "RPBE": -0.15, "PBEsol": 0.03}], "agreement": {"margin": 0.1, "all methods": {"on_each_member's_sign": {"agree": 5, "disagree": 0, "too_close_to_tell": 2}, "on_each_pair's_order": {"agree": 17, "disagree": 0, "too_close_to_tell": 4}}, "RPBE against r²SCAN": {"on_each_member's_sign": {"agree": 5, "disagree": 0, "too_close_to_tell": 2}, "on_each_pair's_order": {"agree": 17, "disagree": 0, "too_close_to_tell": 4}, "mean_difference": -0.17, "mean_absolute_difference_as_percent_of_the_mean_size": 46.9, "mean_absolute_difference_in_changes_between_members_as_percent_of_their_mean_size": 13.6}, "PBEsol against r²SCAN": {"on_each_member's_sign": {"agree": 5, "disagree": 0, "too_close_to_tell": 2}, "on_each_pair's_order": {"agree": 17, "disagree": 0, "too_close_to_tell": 4}, "mean_difference": -0.0129, "mean_absolute_difference_as_percent_of_the_mean_size": 6.7, "mean_absolute_difference_in_changes_between_members_as_percent_of_their_mean_size": 9.9}}}, {"quantity": "shift from free ZrCp(NMe2)3's C bonded to H, 2 C and Zr, in eV", "methods_and_checks": ["Plane-wave PAW DFT in VASP 6.6.1, as the difference of total energies with and without a core hole, corrected on a surface for the hole's periodic images. Each functional takes the same structure, which r²SCAN+rVV10 in our DFT code relaxed, mostly from a learned potential's proposal. Each element's binding energies are tied to one measured line, so the functionals' agreement on their size shows little, and it's their changes between members that test them. The runs have a frozen core, and on our test molecules r²SCAN's 2p shifts of Al, Si, P and S were on average 6 to 7% larger than all-electron PySCF's, by up to 0.6 eV, and some metals' were off by as large a share or more. A small shift whose initial- and final-state parts nearly cancel can be off by a larger one. A member with unlike atoms of an element gives the sort that its note names. Unless the quantity names an element, that atom can be of another element from one member to the next, as the one that binds comes first. Outside metals each face has its own zero, its vacuum level, so a change of binding energy between faces includes that of their potentials, and spectra wouldn't show it as it stands. Members can differ in their site and coverage, and their own records have the known errors."], "members": [{"member": "bare Al(111)", "note": "1s of C in ZrCp(NMe2)3, bonded to H, 2 C and Zr; counted from free ZrCp(NMe2)3's C bonded to H, 2 C and Zr; its own record has a doubt; its sort is unchecked against measurements", "r²SCAN": -0.68, "RPBE": -0.75, "PBEsol": -0.69}, {"member": "bare Cu(111)", "note": "1s of C in ZrCp(NMe2)3, bonded to H, 2 C and Zr; counted from free ZrCp(NMe2)3's C bonded to H, 2 C and Zr; its own record has a doubt; its sort is unchecked against measurements", "r²SCAN": 0.29, "RPBE": 0.08, "PBEsol": 0.27}, {"member": "bare Mo(110)", "note": "1s of C in ZrCp(NMe2)3, bonded to H, 2 C and Zr; counted from free ZrCp(NMe2)3's C bonded to H, 2 C and Zr; its own record has a doubt; its sort is unchecked against measurements. With a hole in every cell the work function is under 2 eV, so the species probably draws too many electrons.", "r²SCAN": 0.01, "RPBE": -0.18, "PBEsol": 0.03}, {"member": "bare Ru(0001)", "note": "1s of C in ZrCp(NMe2)3, bonded to H and 2 C, and to 2 Ru of the surface; counted from free ZrCp(NMe2)3's C bonded to H, 2 C and Zr; its own record has a doubt; its sort is unchecked against measurements", "r²SCAN": -0.41, "RPBE": -0.48, "PBEsol": -0.22}, {"member": "bare Rh(111)", "note": "1s of C in ZrCp(NMe2)3, bonded to H, 2 C and Zr; counted from free ZrCp(NMe2)3's C bonded to H, 2 C and Zr; its own record has a doubt; its sort is unchecked against measurements. With a hole in every cell the work function is under 2 eV, so the species probably draws too many electrons.", "r²SCAN": 0.37, "RPBE": 0.19, "PBEsol": 0.41}, {"member": "bare W(110)", "note": "1s of C in ZrCp(NMe2)3, bonded to H and 2 C, and to 3 W of the surface; counted from free ZrCp(NMe2)3's C bonded to H, 2 C and Zr; its own record has a doubt; its sort is unchecked against measurements", "r²SCAN": -0.23, "RPBE": -0.33, "PBEsol": -0.13}, {"member": "bare Ir(111)", "note": "1s of C in ZrCp(NMe2)3, bonded to H, 2 C and Zr; counted from free ZrCp(NMe2)3's C bonded to H, 2 C and Zr; its own record has a doubt; its sort is unchecked against measurements. With a hole in every cell the work function is under 2 eV, so the species probably draws too many electrons.", "r²SCAN": 0.73, "RPBE": 0.55, "PBEsol": 0.75}], "agreement": {"margin": 0.1, "all methods": {"on_each_member's_sign": {"agree": 5, "disagree": 0, "too_close_to_tell": 2}, "on_each_pair's_order": {"agree": 19, "disagree": 0, "too_close_to_tell": 2}}, "RPBE against r²SCAN": {"on_each_member's_sign": {"agree": 5, "disagree": 0, "too_close_to_tell": 2}, "on_each_pair's_order": {"agree": 20, "disagree": 0, "too_close_to_tell": 1}, "mean_difference": -0.143, "mean_absolute_difference_as_percent_of_the_mean_size": 36.8, "mean_absolute_difference_in_changes_between_members_as_percent_of_their_mean_size": 11.7}, "PBEsol against r²SCAN": {"on_each_member's_sign": {"agree": 6, "disagree": 0, "too_close_to_tell": 1}, "on_each_pair's_order": {"agree": 19, "disagree": 0, "too_close_to_tell": 2}, "mean_difference": 0.0486, "mean_absolute_difference_as_percent_of_the_mean_size": 14.7, "mean_absolute_difference_in_changes_between_members_as_percent_of_their_mean_size": 13.8}}}, {"quantity": "shift from the substrate's own line, of a surface atom that the species has changed, in eV", "methods_and_checks": ["Plane-wave PAW DFT in VASP 6.6.1, as the difference of total energies with and without a core hole, corrected on a surface for the hole's periodic images. Each functional takes the same structure, which r²SCAN+rVV10 in our DFT code relaxed, mostly from a learned potential's proposal. Each element's binding energies are tied to one measured line, so the functionals' agreement on their size shows little, and it's their changes between members that test them. The runs have a frozen core, and on our test molecules r²SCAN's 2p shifts of Al, Si, P and S were on average 6 to 7% larger than all-electron PySCF's, by up to 0.6 eV, and some metals' were off by as large a share or more. A small shift whose initial- and final-state parts nearly cancel can be off by a larger one. A member with unlike atoms of an element gives the sort that its note names. Unless the quantity names an element, that atom can be of another element from one member to the next, as the one that binds comes first. Outside metals each face has its own zero, its vacuum level, so a change of binding energy between faces includes that of their potentials, and spectra wouldn't show it as it stands. Members can differ in their site and coverage, and their own records have the known errors."], "members": [{"member": "bare Al(111)", "note": "2p3/2 of surface Al bonded to 6 Al, and to N of the species; its own record has a doubt; its sort is unchecked against measurements", "r²SCAN": 0.27, "RPBE": 0.3, "PBEsol": 0.29}, {"member": "bare Cu(111)", "note": "2p3/2 of surface Cu bonded to 9 Cu, and to N of the species; its sort is unchecked against measurements", "r²SCAN": -0.22, "RPBE": -0.23, "PBEsol": -0.23}, {"member": "bare Mo(110)", "note": "3d5/2 of surface Mo bonded to 10 Mo, and to N of the species; its sort is unchecked against measurements", "r²SCAN": -0.05, "RPBE": -0.06, "PBEsol": -0.06}, {"member": "bare Ru(0001)", "note": "3d5/2 of surface Ru bonded to 9 Ru, and to 2 C of the species; its own record has a doubt; its sort is unchecked against measurements", "r²SCAN": -0.3, "RPBE": -0.27, "PBEsol": -0.27}, {"member": "bare Rh(111)", "note": "3d5/2 of surface Rh bonded to 9 Rh, and to N of the species; its sort is unchecked against measurements", "r²SCAN": -0.02, "RPBE": -0.07, "PBEsol": -0.07}, {"member": "bare W(110)", "note": "4f7/2 of surface W bonded to 10 W, and to 3 C of the species; its own record has a doubt; its sort is unchecked against measurements", "r²SCAN": -0.32, "RPBE": -0.3, "PBEsol": -0.3}, {"member": "bare Ir(111)", "note": "4f7/2 of surface Ir bonded to 9 Ir, and to N of the species; its sort is unchecked against measurements", "r²SCAN": -0.19, "RPBE": -0.2, "PBEsol": -0.19}], "agreement": {"margin": 0.1, "all methods": {"on_each_member's_sign": {"agree": 5, "disagree": 0, "too_close_to_tell": 2}, "on_each_pair's_order": {"agree": 14, "disagree": 0, "too_close_to_tell": 7}}, "RPBE against r²SCAN": {"on_each_member's_sign": {"agree": 5, "disagree": 0, "too_close_to_tell": 2}, "on_each_pair's_order": {"agree": 14, "disagree": 0, "too_close_to_tell": 7}, "mean_difference": 0.0, "mean_absolute_difference_as_percent_of_the_mean_size": 11.7, "mean_absolute_difference_in_changes_between_members_as_percent_of_their_mean_size": 14.0}, "PBEsol against r²SCAN": {"on_each_member's_sign": {"agree": 5, "disagree": 0, "too_close_to_tell": 2}, "on_each_pair's_order": {"agree": 15, "disagree": 0, "too_close_to_tell": 6}, "mean_difference": 0.0, "mean_absolute_difference_as_percent_of_the_mean_size": 10.2, "mean_absolute_difference_in_changes_between_members_as_percent_of_their_mean_size": 13.2}}}]}